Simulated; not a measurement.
{"formula": "Ca6NpO8", "space_group": "Fm-3m", "property": "magnetic ground state among collinear orders", "method": {"name": "r²SCAN+U (U = 1 eV on Np)", "program": "dft", "known_error": "Our tests don't give its error for the magnetic order of a compound of Np or Pu, and it can choose the wrong order, or give one to a crystal that really has none."}, "notes": ["The moments are spins alone, and a site's is that within a sphere whose radius is about 0.4 of its atom's shortest bond.", "The values with spin–orbit coupling rest on a further run, with no atom moved and the spins started along c. All the others leave it out. A small change in an actinide's spin doesn't show that the coupling matters little.", "The moments on neptunium are the spins alone, without the orbital moment, which opposes the spin and is usually as large or larger. The real moments on neptunium, and their order, may be quite different, or they may vanish.", "With spin–orbit coupling a gap in r²SCAN+U is usually too narrow, so it needn't be nearer the real one than the gap without."], "caution": "Some of these results are doubtful; see the notes after them.", "structure": {"cell": {"a": 9.679}, "sites": [["Ca", "24d", 0, 0.25, 0.25], ["Np", "4a", 0, 0, 0], ["O", "8c", 0.25, 0.25, 0.25], ["O", "24e", 0.2302, 0, 0]], "relaxed_in": "r²SCAN+U (U = 1 eV on Np)", "starting_structure": "a calculated one from the Alexandria database"}, "values": {"magnetic_order": "ferromagnetic", "kind_of_order_is_decided_in_this_method": false, "net_moment_μB_per_formula_unit": 3.0, "magnetisation_T": 0.15, "site_moments_μB": {"Np": 2.58}, "with_spin_orbit": {"sizes_of_spin_moments_μB": {"Np": 2.44}, "net_spin_moment_μB_per_formula_unit": 2.86}, "without_it_on_the_same_k_points": {"sizes_of_spin_moments_μB": {"Np": 2.58}, "net_spin_moment_μB_per_formula_unit": 3.0}, "list_of_orders": [{"order": "spins opposed in half of the Np–Np pairs at 6.84 Å", "energy_meV_per_magnetic_atom": -0.3}, {"order": "spins opposed in 2/3 of the Np–Np pairs at 6.84 Å", "energy_meV_per_magnetic_atom": -0.2}, {"order": "parallel spins", "energy_meV_per_magnetic_atom": 0}, {"order": "no moments", "energy_meV_per_magnetic_atom": 2250}]}, "ground_state": {"method": "r²SCAN+U", "program": "dft", "energy_above_hull_meV_per_atom": 77}, "notes_on_the_results": {"notes": ["By their coarse meshes of k-points, the list's energies can be several meV off.", "The lowest orders that were compared lie within 1 meV per magnetic atom of each other, so in this method the crystal would order only below about 10 K, if at all, unless other pairs of spins couple more strongly.", "The magnetic order is undecided, since the lowest states are too close to rank with confidence. One of them has opposed spins and no net moment, and the values are for another.", "This is the lowest state found from four collinear starts. The list's distances and energies, per Np, are from rougher runs with fewer k-points, on the structure relaxed from parallel spins. With the full k-points, and relaxed only where that promised a gain, the best other state lies within 0.1 meV per Np of it. The gap depends on the order: in r²SCAN+U and on the same k-points, another state, with opposed spins and no net moment, has a gap that is 0.08 eV wider. In the list, the state at +2250 is a metal.", "The electrons with a U may settle in several states, and this is the lowest that a search found in this cell. A run that starts from free atoms' orbitals, with high parallel spins, ends instead in a metal. That lies 66 meV per atom above the lowest state that a search of the orbitals finds, with both on a starting guess that a learned potential had relaxed and DFT hadn't."]}}